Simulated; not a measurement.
{"formula": "Ca6AgGa2", "space_group": "P4_2/mnm", "property": "Bader charges", "method": {"name": "r²SCAN, with Bader's analysis of the density", "program": "our DFT code", "known_error": "In our tests on over 100 crystals, our DFT code's and VASP's mean charges of an element differed by 0.01 e in the median, and by about 0.3 e at most, in perchlorates, where our DFT code's match a calculation with all the electrons."}, "notes": ["A Bader charge is not an oxidation state: in a salt it's usually smaller, and in an alloy it also counts how the atoms share the space.", "Our own script averages the atoms' charges, and gives any maximum of the density on a bond between two like atoms of a non-metal or metalloid to those atoms.", "Electrons between the atoms, as in an electride, count as an atom's unless the density has a maximum there."], "structure": {"cell": {"a": 10.041, "c": 5.247}, "sites": [["Ca", "4f", 0.3817, 0.3817, 0], ["Ca", "8i", 0.0335, 0.301, 0], ["Ag", "2a", 0, 0, 0], ["Ga", "4g", 0.287, 0.713, 0]], "relaxed_in": "r²SCAN", "starting_structure": "a calculated one from the Alexandria database"}, "values": {"mean_charges_e": {"Ca": 1.2, "Ag": -1.56, "Ga": -2.84}, "mean_basin_volumes_Å3": {"Ca": 18.2, "Ag": 36.1, "Ga": 59.6}}, "ground_state": {"method": "r²SCAN", "program": "our DFT code", "energy_above_hull_meV_per_atom": 45, "magnetic_order": "none"}, "run_times": {"this_property": ["Our DFT code, r²SCAN single point with Bader charges (18 atoms, 180 k-points): 20 s on 16 vCPUs (Intel Xeon)."]}}